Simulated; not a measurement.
{"formula": "Ca2Pt4Ge3Si", "space_group": "P-4m2", "property": "surface energy and work function", "of": {"face": "(1 0 0)", "terminations": ["CaPt2GeSi, with CaPt2Ge2 at 2.13 Å beneath it as cut", "CaPt2Ge2, with CaPt2GeSi at 2.13 Å beneath it as cut"]}, "method": {"name": "r²SCAN on a slab", "program": "dft", "known_error": "In our r²SCAN tests, work functions were 0.2 eV too low on average and up to 0.7 (37 faces of 16 crystals), and five elements' mean surface energies within 21% of measurement; compounds' are untested."}, "notes": ["The surface stress is rough: in our test on one face of a metal, it went from 0.8 to 1.9 N/m with the mesh and the thickness.", "The cut breaks 13.9 Ca–Pt (3.26 to 3.35 Å), 11.6 Ca–Ge (3.25 to 3.28 Å), 6.9 Pt–Ge (2.47 to 2.52 Å), 4.6 Pt–Pt (3.01 Å), 2.3 Ca–Si (3.28 Å) and 2.3 Pt–Si (2.47 Å) bonds per nm², besides 4.6 Ge–Si (3.01 Å) contacts, for the two new faces together.", "The slab's two sides differ, so its energy and stress are their means, and any pair of numbers is in the order of the terminations.", "The slab is bare and stoichiometric. A learned potential (PET-OMat) chose its cut and starting positions, from which r²SCAN relaxed it, with its middle held. A reconstruction may have been missed, and no other thickness was tried.", "The values leave out spin–orbit coupling."], "values": {"mean_surface_energy_J_per_m2": 0.98, "work_function_eV": [4.1, 4.08], "mean_tensile_surface_stress_averaged_over_directions_N_per_m": 1.6, "outer_atoms_move_out_from_slab_middle_A": [{"Ca": -0.15, "Pt": {"least": -0.35, "greatest": 0.03}, "Ge": 0.19, "Si": 0.03}, {"Ca": -0.14, "Pt": {"least": -0.35, "greatest": -0.11}, "Ge": 0.18}]}, "structure": {"cell": {"a": 4.262, "c": 10.146}, "sites": [["Ca", "2g", 0, 0.5, 0.2542], ["Pt", "1a", 0, 0, 0], ["Pt", "1b", 0.5, 0.5, 0], ["Pt", "2g", 0, 0.5, 0.6224], ["Ge", "1c", 0.5, 0.5, 0.5], ["Ge", "2g", 0, 0.5, 0.8666], ["Si", "1d", 0, 0, 0.5]], "relaxed_in": "r²SCAN", "starting_structure": "a calculated one from the Alexandria database", "slab": {"atoms": 30, "thickness_A": 12.8, "surface_cell": {"a": 4.26, "b": 10.15, "gamma": 90.0}}}, "ground_state": {"method": "r²SCAN", "program": "dft", "energy_above_hull_meV_per_atom": 21, "magnetic_order": "none"}, "run_times": {"this_property": ["The learned potential PET-OMat, first guess at the structure, which DFT may not use (10 atoms): 8 s on 4 vCPUs (AMD EPYC).", "The learned potential PET-OMat, screening and relaxations of candidate slabs, 3 runs (at most 112 atoms): from 28 s (1 face) to 3.2 min (13 faces) on 16 vCPUs (Intel Xeon), summing to 4.2 min.", "r²SCAN relaxation in a fixed cell, 3 runs (cell with vacuum): from 51 s (20 atoms, 81 k-points, 4 steps) to 2.8 min (50 atoms, 24 k-points, 6 steps) on 16 vCPUs (Intel Xeon), summing to 5.2 min.", "r²SCAN single point, 6 runs: from 15 s (10 atoms, 1,183 k-points) to 1.9 min (30 atoms, 78 k-points, cell with vacuum) on 16 vCPUs, summing to 7.0 min.", "Together these used 4.4 vCPU-hours.", "These runs were for 3 cuts of its faces together."]}}